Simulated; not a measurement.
{"formula": "Dy3GaO6", "space_group": "Cmc2_1", "property": "Bader charges", "method": {"name": "r²SCAN, with Bader's analysis of the density", "program": "our DFT code", "known_error": "In our tests on ten compounds of lanthanides with 4f in the core, our DFT code's charge on the lanthanide was 0.03 to 0.08 e higher than VASP's, and no other element's differed by more."}, "notes": ["A Bader charge is not an oxidation state: in a salt it's usually smaller, and in an alloy it also counts how the atoms share the space.", "Our own script averages the atoms' charges, and gives any maximum of the density on a bond between two like atoms of a non-metal or metalloid to those atoms.", "The remaining notes are on the crystal's structure and ground state.", "Dy is calculated as trivalent, with its 4f electrons held in the core, so their moment and levels are left out. Its PAW file is pslibrary's, regenerated with an added f projector that was set by agreement with VASP.", "The gap in r²SCAN is usually too narrow, but the 4f levels that are left out, above all Pr's and Tb's, can really lie inside a wide gap, and make the real one narrower still."], "values": {"mean_charges_e": {"Dy": 2.19, "Ga": 1.85, "O": -1.4}, "mean_basin_volumes_Å3": {"Dy": 13.3, "Ga": 9.2, "O": 13.8}}, "structure": {"cell": {"a": 8.828, "b": 11.065, "c": 5.399}, "sites": [["Dy", "4a", 0, 0.1023, 0], ["Dy", "8b", 0.1929, 0.3948, 0.0479], ["Ga", "4a", 0, 0.3069, 0.5787], ["O", "4a", 0, 0.284, 0.2423], ["O", "4a", 0, 0.4611, 0.7208], ["O", "8b", 0.1603, 0.0163, 0.2748], ["O", "8b", 0.158, 0.2365, 0.7567]], "relaxed_in": "r²SCAN", "starting_structure": "a measured one from the Crystallography Open Database"}, "ground_state": {"method": "r²SCAN", "program": "our DFT code", "energy_above_hull_meV_per_atom": 0, "magnetic_order_without_4f_moments": "none"}, "run_times": {"this_property": ["Our DFT code, r²SCAN single point with Bader charges (20 atoms, 180 k-points): 47 s on 4 vCPUs (AMD EPYC)."]}}